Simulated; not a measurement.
{"formula": "LiErGe", "space_group": "P-62m", "property": "band gap", "method": {"name": "HSE06, without phonons or spin–orbit coupling", "program": "our DFT code", "known_error": "In our tests HSE06 closed several narrow gaps, of up to 0.3 eV, and an optical one of 0.75 eV. A zero can also be false where the real crystal has a lower symmetry."}, "notes": ["The remaining notes are on the crystal's structure and ground state.", "Er is calculated as trivalent, with its 4f electrons held in the core, so their moment and levels are left out. Its PAW file is pslibrary's, regenerated with an added f projector that was set by agreement with VASP."], "caution": "The crystal's structure or ground state is in some doubt; see the notes after the results.", "structure": {"cell": {"a": 6.989, "c": 4.195}, "sites": [["Li", "3f", 0.2332, 0, 0], ["Er", "3g", 0.5763, 0, 0.5], ["Ge", "1b", 0, 0, 0.5], ["Ge", "2c", "1/3", "2/3", 0]], "relaxed_in": "r²SCAN", "starting_structure": "a calculated one from the Materials Project"}, "values": {"band_gap_eV": 0.0}, "ground_state": {"method": "r²SCAN", "program": "our DFT code", "energy_above_hull_meV_per_atom": 0, "band_gap_eV": 0.0, "magnetic_order_without_4f_moments": "none"}, "notes_on_the_results": {"notes": ["The valence and conduction bands overlap, by at least 0.15 eV.", "The remaining notes are on the crystal's structure and ground state.", "Learned potentials relaxed some other structures of this formula and put them higher, and DFT didn't calculate them, so one may still be lower.", "The ground state's bands, in r²SCAN, touch or overlap only slightly, and that functional can close a real gap."]}, "run_times": {"this_property": ["Our DFT code, HSE06 single point with band energies (9 atoms, 112 k-points, bands at 2 k-points): 61 s on 16 vCPUs (AMD EPYC)."]}}